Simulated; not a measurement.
{"formula": "RbTlCaBr4", "space_group": "I4mm", "property": "effective masses", "method": {"name": "r²SCAN+rVV10 without spin–orbit coupling or phonons, as the bare bands' conductivity masses, averaged over each edge's carriers at 300 K", "program": "The DFT code and BoltzTraP2 26.3.1"}, "notes": ["A carrier's mass is the harmonic mean over directions.", "The distance to the next band is the least at one k-point, among the states within 0.1 eV of the edge.", "Spin–orbit coupling on its heavy atoms can change the masses markedly.", "Values are capped at 50 mₑ. A heavier mass is only rough, and the interpolation's noise can make it far too light.", "Coordinates of k are in the reciprocal axes of the conventional cell.", "The remaining notes are on the crystal's structure and ground state.", "Without spin–orbit coupling, the gap in r²SCAN+rVV10 of a halide of Tl or Pb is typically about 10% too narrow.", "With spin–orbit coupling a gap in r²SCAN+rVV10 is usually too narrow, so it needn't be nearer the real one than the gap without."], "caution": "Some of these results are doubtful; see the notes after them.", "structure": {"cell": {"a": 5.556, "c": 16.797}, "sites": [["Rb", "2a", 0, 0, 0], ["Tl", "2a", 0, 0, 0.2792], ["Ca", "2a", 0, 0, 0.6376], ["Br", "2a", 0, 0, 0.4655], ["Br", "2a", 0, 0, 0.8055], ["Br", "4b", 0, 0.5, 0.1371]], "relaxed_in": "r²SCAN+rVV10", "starting_structure": "a calculated one from the Alexandria database"}, "values": {"electron_mass_mₑ": 1.2, "electron_masses_by_direction_mₑ": {"in the ab plane": 0.79, "along c": "over 50"}, "electron_density_of_states_mass_mₑ": 3.8, "effective_density_of_conduction_states_at_300_K_per_cm3": 1.9e+20, "conduction_bottom_at": "zone-boundary point k = (0.5, 0, 0.5)", "distance_to_the_next_conduction_band_eV": 0.54, "hole_mass_mₑ": 3.7, "hole_masses_by_direction_mₑ": {"in the ab plane": 6.1, "along c": 2.0}, "hole_density_of_states_mass_mₑ": 5.7, "effective_density_of_valence_states_at_300_K_per_cm3": 3.4e+20, "valence_top_at": "zone-boundary point k = (0.5, 0.5, 0)", "distance_to_the_next_valence_band_eV": 0.02}, "ground_state": {"method": "r²SCAN+rVV10", "program": "dft", "energy_above_hull_meV_per_atom": 69, "magnetic_order": "none"}, "notes_on_the_results": {"notes": ["Electrons, whose edge lies at the zone-boundary point k = (0.5, 0, 0.5): 0.79 mₑ in the ab plane and 210 along c, with a harmonic mean of 1.19. Their density-of-states mass, with all bands and valleys, is 3.82 mₑ. At the edge's own wavevector, the next band lies 0.64 eV higher. Among the states within 0.1 eV of the edge, that vertical distance falls to about 0.54 eV."], "on_the_method": {"known_error": "We have no test on bands as narrow as its holes', whose masses depend strongly on the functional, and whose real carriers often hop as small polarons."}}, "run_times": {"this_property": ["r²SCAN+rVV10 single point with band energies, 3 runs (7 atoms, 32 k-points): from 6 s (bands at 1 k-point) to 21 s (bands at 49 k-points) on 4 vCPUs (Intel Xeon), summing to 40 s.", "r²SCAN+rVV10 single point with band energies, 4 runs (7 atoms, 32 k-points): from 11 s (bands at 253 k-points) to 21 s (bands at 320 k-points) on 16 vCPUs (Intel Xeon), summing to 63 s.", "BoltzTraP2, band interpolation and Boltzmann transport (7 atoms, 6 bands, 482 irreducible k-points): 10 s on 4 vCPUs (AMD EPYC).", "Together these used 20 vCPU-minutes."]}}